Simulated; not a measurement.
{"formula": "K3NaSn3Se8", "space_group": "P4/nbm", "property": "relaxed structure and ground state", "method": {"name": "vdW-DF3-opt2", "program": "VASP 6.6.1", "in_general": "The crystal is relaxed with density functional theory in VASP, a plane-wave PAW code, using vdW-DF3-opt2, a nonlocal van der Waals functional, with spin. DFT starts from a learned potential's guess (PET-MAD or PET-OMat) where that lies near the starting structure, and from the starting structure too where the guess goes far. A few collinear magnetic orders are tried wherever a moment survives, and the relaxation keeps the starting symmetry unless such an order lowers it. All this is at 0 K, for perfectly ordered crystals, without zero-point energy, spin–orbit coupling or a Hubbard U. VASP gives the energies, forces and stresses, and our own optimiser moves the atoms and the cell, with the stress corrected for the finite cutoff."}, "values": {"volume_Å3_per_atom": 29.86, "density_g_per_cm3": 4.18, "formation_energy_eV_per_atom": -0.771, "band_gap_eV": 1.28, "least_direct_gap_eV": 1.28, "magnetic_order": "none"}, "structure": {"origin_choice": 2, "cell": {"a": 8.074, "c": 13.742}, "sites": [["K", "2a", 0.25, 0.25, 0], ["K", "4g", 0.25, 0.25, 0.2739], ["Na", "2c", 0.75, 0.25, 0], ["Sn", "2d", 0.75, 0.25, 0.5], ["Sn", "4h", 0.75, 0.25, 0.2438], ["Se", "8m", 0.0638, 0.9362, 0.144], ["Se", "8m", 0.0808, 0.9192, 0.624]], "relaxed_in": "vdW-DF3-opt2", "starting_structure": "a measured one from the Crystallography Open Database", "before_relaxation": {"space_group": "P4/nbm", "origin_choice": 2, "cell": {"a": 8.121, "c": 13.672}, "sites": [["K", "2a", 0.25, 0.25, 0], ["K", "4g", 0.25, 0.25, 0.2773], ["Na", "2c", 0.75, 0.25, 0], ["Sn", "2d", 0.75, 0.25, 0.5], ["Sn", "4h", 0.75, 0.25, 0.2458], ["Se", "8m", 0.0689, 0.9311, 0.1473], ["Se", "8m", 0.0858, 0.9142, 0.622]]}}, "measured": ["Measured at an unlisted temperature: a = 8.121 Å and c = 13.672 Å (Chen et al., Acta Crystallographica C, 2000; COD 2011406). The relaxed volume is 0.7% smaller. In the measured cell, the relaxed fractional coordinates put every atom within 0.08 Å of its measured place."], "notes_on_the_results": {"notes": ["Relaxed K₃NaSn₃Se₈: space group P4/nbm, 30 atoms in the primitive cell, 29.86 Å³ per atom, 4.18 g/cm³", "Neighbours: K1 has 8 Se at 3.55 Å. K2 has 8 Se (4 at 3.31 and 4 at 3.44 Å). Na has 4 Se at 2.90 Å [NaSe₄ tetrahedron, angles 94 to 118°]. Sn1 and Sn2 have 4 Se at 2.53 to 2.65 Å [SnSe₄ tetrahedron, angles 94 to 116°]. Se1 has 1 Sn at 2.53 Å, 1 Na at 2.90 Å and 4 K (2 at 3.44 and 2 at 3.55 Å). Se2 has 2 Sn at 2.58 and 2.65 Å (85° apart) and 2 K at 3.31 Å. The shortest Na–Sn distance is 3.35 Å, Sn–Sn 3.52 Å and K–K 3.76 Å.", "Formation energy: −0.771 eV per atom, from bcc K (space group Im-3m), bcc Na (space group Im-3m), white Sn (space group I4_1/amd; vdW-DF3-opt2 puts this form 13 meV per atom lower than grey Sn) and trigonal Se (space group P3_121).", "Magnetism: no moments survive from a start with parallel spins.", "Band gap (vdW-DF3-opt2): 1.28 eV, direct, at Γ."]}, "run_times": {"this_calculation": ["The learned potential PET-MAD, first guess at the structure, which DFT may not use (30 atoms): 18 s on 4 vCPUs (AMD EPYC).", "VASP, vdW-DF3-opt2 single point, 2 runs (30 atoms): 2.5 min (8 k-points, spin-polarised, light settings) and 5.0 min (36 k-points) on 32 vCPUs.", "The learned potential PET-OMat, finite-difference Hessian to precondition DFT's relaxation (30 atoms): 18 s on 4 vCPUs (AMD EPYC).", "VASP, vdW-DF3-opt2 relaxation (30 atoms, 8 k-points, 4 steps): 6.2 min on 32 vCPUs (AMD EPYC).", "VASP, vdW-DF3-opt2 single point with band energies (30 atoms, 18 k-points, bands at 69 k-points): 19 min on 32 vCPUs (AMD EPYC).", "Together these used 18 vCPU-hours."]}}